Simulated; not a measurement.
{"formula": "CdBeTe2", "space_group": "Cm", "property": "Seebeck coefficient against doping and temperature", "of": {"carriers": "electrons"}, "method": {"name": "Boltzmann equation at a constant relaxation time, on r²SCAN's bands with spin–orbit coupling and without rVV10", "program": "The DFT code and BoltzTraP2 26.3.1", "known_error": "In our only tests with gaps over 1 eV in r²SCAN, on three oxides and TiCoSb, whose gaps reach 2.2 eV, it fell short of all 14 measured coefficients, typically by a third."}, "notes": ["Each mass is that of one parabolic band with as many electrons and the same conductivity or Seebeck coefficient.", "The values without an axis are for grains of all orientations side by side. In so low a symmetry the axes are the conductivity's principal ones, which are found anew at each doping and temperature.", "While one sign of carrier conducts, the coefficient depends on how the relaxation time changes with energy, and not on its length. The second set of values has scattering in proportion to the density of states, which in doped crystals missed measurements by more, nearly always falling short, and sometimes had the wrong sign.", "Doping only moves the Fermi level in the static crystal's bands, which is crude at 10²¹ per cm³. Phonon drag and polarons are left out, and whether the crystal can be so doped or so heated isn't calculated.", "The remaining notes are on the crystal's structure and ground state.", "The gap in r²SCAN+rVV10 is typically 20 to 30% too narrow, by our tests.", "With spin–orbit coupling a gap in r²SCAN+rVV10 is usually too narrow, so it needn't be nearer the real one than the gap without."], "values": {"net_doping_per_cm3": [1e+18, 1e+19, 1e+20, 1e+21], "seebeck_coefficient_microvolt_per_K": {"300 K": [-491, -306, -148, -50], "600 K": [-622, -426, -239, -96], "900 K": [-690, -492, -299, -133]}, "seebeck_coefficient_with_scattering_by_density_of_states_microvolt_per_K": {"300 K": [-302, -125, -61, -21], "600 K": [-469, -276, -125, -43], "900 K": [-562, -366, -188, -67]}, "seebeck_coefficient_by_axis_microvolt_per_K": {"best conducting": {"300 K": [-509, -319, -146, -43], "600 K": [-617, -419, -230, -86], "900 K": [-678, -480, -287, -123]}, "second": {"300 K": [-488, -307, -158, -54], "600 K": [-636, -440, -254, -104], "900 K": [-704, -507, -313, -142]}, "third": {"300 K": [-403, -228, -123, -71], "600 K": [-613, -420, -258, -123], "900 K": [-714, -517, -330, -158]}}, "conductivity_over_relaxation_time_1e18_per_ohm_m_s": {"300 K": [0.082, 0.78, 6.9, 56], "600 K": [0.066, 0.66, 6.3, 53], "900 K": [0.059, 0.59, 5.8, 51]}, "conductivity_over_relaxation_time_by_axis_1e18_per_ohm_m_s": {"best conducting": {"300 K": [0.15, 1.4, 14, 92], "600 K": [0.12, 1.2, 12, 88], "900 K": [0.1, 1.0, 10, 82]}, "second": {"300 K": [0.071, 0.67, 5.9, 59], "600 K": [0.061, 0.61, 6.0, 57], "900 K": [0.058, 0.58, 5.8, 55]}, "third": {"300 K": [0.028, 0.24, 1.3, 15], "600 K": [0.015, 0.15, 1.3, 15], "900 K": [0.014, 0.14, 1.4, 15]}}, "undoped_seebeck_coefficient_microvolt_per_K": {"900 K": -148}, "undoped_seebeck_coefficient_with_scattering_by_density_of_states_microvolt_per_K": {"900 K": 451}, "undoped_seebeck_coefficient_by_axis_microvolt_per_K": {"best conducting": {"900 K": 251}, "second": {"900 K": -701}, "third": {"900 K": 266}}, "undoped_conductivity_over_relaxation_time_1e18_per_ohm_m_s": {"900 K": 3.7e-05}, "undoped_conductivity_over_relaxation_time_by_axis_1e18_per_ohm_m_s": {"best conducting": {"900 K": 5.1e-05}, "second": {"900 K": 4.6e-05}, "third": {"900 K": 1.3e-05}}, "undoped_carriers_of_each_sign_per_cm3": {"900 K": 330000000000000.0}, "fermi_level_above_the_conduction_band_bottom_eV": {"300 K": [-0.05, 0.01, 0.09, 0.26], "600 K": [-0.21, -0.09, 0.04, 0.25], "900 K": [-0.39, -0.21, -0.02, 0.23]}, "conductivity_mass_in_electron_masses": {"300 K": [0.34, 0.36, 0.41, 0.51], "600 K": [0.42, 0.43, 0.44, 0.53], "900 K": [0.48, 0.48, 0.49, 0.56]}, "seebeck_mass_in_electron_masses": {"300 K": [0.98, 1.1, 1.3, 1.7], "600 K": [1.4, 1.4, 1.4, 1.7], "900 K": [1.5, 1.5, 1.6, 1.7]}, "highest_power_factor_over_relaxation_time_1e10_W_per_m_K2_s": {"300 K": 16, "600 K": 50, "900 K": 90}, "doping_at_that_power_factor_per_cm3": {"300 K": 4e+20, "600 K": 6e+20, "900 K": 9e+20}, "seebeck_coefficient_at_that_power_factor_microvolt_per_K": {"300 K": -82, "600 K": -121, "900 K": -138}, "with_a_coefficient_of_at_least_100_microvolt_per_K": {"highest_power_factor_over_relaxation_time_1e10_W_per_m_K2_s": {"300 K": 16}, "doping_at_that_power_factor_per_cm3": {"300 K": 2e+20}, "seebeck_coefficient_at_that_power_factor_microvolt_per_K": {"300 K": -101}}, "gap_of_these_bands_eV": 1.94}, "structure": {"cell": {"a": 14.109, "b": 4.234, "c": 7.558, "beta": 98.94}, "sites": [["Cd", "2a", 0, 0, 0], ["Cd", "2a", 0.2404, 0, 0.7276], ["Be", "2a", 0.4896, 0, 0.4739], ["Be", "2a", 0.7484, 0, 0.2456], ["Te", "2a", 0.2011, 0, 0.0803], ["Te", "2a", 0.4409, 0, 0.7684], ["Te", "2a", 0.665, 0, 0.5077], ["Te", "2a", 0.9244, 0, 0.3226]], "relaxed_in": "r²SCAN+rVV10", "starting_structure": "a calculated one from the Alexandria database"}, "ground_state": {"method": "r²SCAN+rVV10", "program": "dft", "energy_above_hull_meV_per_atom": 38, "magnetic_order": "none"}, "notes_on_the_results": {"notes": ["The bands have a gap of 1.94 eV, against a gap of 2.14 eV without spin–orbit coupling.", "Within 0.3 eV of their bottom, the conduction bands have minima at Γ (one valley), at the zone-boundary point k = (0.5, 0.5, −0.5) (2 valleys, 0.04 eV higher), at Γ (one valley, 0.10 eV higher), at the zone-boundary point k = (0.5, 0.5, −0.5) (2 valleys, 0.17 eV higher) and further off at other points. Here k is in the reciprocal axes of the conventional cell. Valleys with a barrier of under 15 meV between them count as one. Where two bands cross, the interpolation can make the crossing look like a valley.", "The sums count the calculated bands' states within 1.2 eV of the band edges, with BoltzTraP2's limit on the Fermi function's argument (fd._FD_XMAX) set to 60. For the second set, our script finds the mean squared velocity at each energy in bins of 0.005 meV, on up to eight randomly shifted k-meshes.", "BoltzTraP2 interpolated the bands from 449 k-points that symmetry leaves distinct, and misses further points near the edges by about 2 meV. As a check, the sums were repeated with those further points in the interpolation, with other random shifts. That changes the given tables of Seebeck coefficients and conductivities by 1% or less, with a coefficient's size taken as at least 86 μV/K and at most 500.", "The undoped values hang on the gap, and the coefficient above all on the assumption that electrons and holes have the same relaxation time. At 900 K the two sets disagree even in its sign, so the bands alone don't settle it. At 900 K they hold only for a perfect crystal, since a real one's defects can outnumber so few carriers. At 300 and 600 K so few carriers cross the gap that they aren't given.", "The highest power factor is sought among the dopings of 10¹⁷ to 10²¹ per cm³ that give the coefficient the carriers' own sign, and leave the Fermi level within 0.5 eV of the gap. At 300 K its coefficient is under 100 μV/K in size, so the carriers' own conduction of heat would leave a poor thermoelectric.", "The remaining notes are on the crystal's structure and ground state.", "Another structure of this formula, one built by analogy in space group I-42d, lies 20 meV per atom below the crystal."]}, "run_times": {"this_property": ["r²SCAN single point, 2 runs (8 atoms): 9 s (48 k-points) and 23 s (200 k-points) on 4 vCPUs (AMD EPYC).", "r²SCAN single point with band energies, 3 runs (8 atoms, 48 k-points): from 12 s (bands at 15 k-points) to 31 s (bands at 97 k-points) on 4 vCPUs (AMD EPYC), summing to 57 s.", "r²SCAN+SOC single point with band energies, 4 runs (8 atoms, 48 k-points): from 21 s (bands at 5 k-points) to 1.9 min (bands at 226 k-points) on 16 vCPUs (Intel Xeon), summing to 4.2 min.", "BoltzTraP2, band interpolation and Boltzmann transport, 2 runs (8 atoms, 18 bands): 80 s (449 irreducible k-points) and 1.8 min (481 irreducible k-points) on 4 vCPUs (AMD EPYC).", "BoltzTraP2, band interpolation and search for valleys (8 atoms, 18 bands, 449 irreducible k-points): 26 s on 4 vCPUs (Intel Xeon).", "Together these used 87 vCPU-minutes."]}}